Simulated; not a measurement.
{"formula": "Pb2B5O9Br", "space_group": "Pnn2", "property": "orbital make-up of the electronic states", "method": {"name": "r²SCAN, with Löwdin's projections of the states", "program": "our DFT code", "known_error": "In our tests on 61 crystals, our DFT code and VASP agreed within 0.05 eV on a centre and 1 point on a share nine times in ten, but another choice of orbitals often changes a share by 10 to 60% of itself, and typically moves a centre by 0.1 eV, or by 0.3 for an early metal's d and 0.7 for a metal's p."}, "notes": ["Our DFT code projects the states on free atoms' orbitals, made orthogonal by Löwdin's method, and our own script averages over energy, so counts and shares are approximate.", "A shell's centre is the mean energy of the middle 80% of its filled states, over all its element's atoms, and its marks are the means around their 10% and 90% points. Its count includes its share of the bonds, so a formally empty shell has one too.", "What a shell has below the lowest energy that is counted, as in the 2s bands of N, O and F, is left out, so its count can be short.", "Energies are from the valence-band top, and states are counted down to −12 eV, or −17 for Pb 6s. A shell may have gaps between its marks, so its centre is a mean and needn't be a level. Weight in a distant band can pull a mark far out, and the centre too.", "The shares of the highest filled and the lowest empty state are means over any states that are degenerate with them. Those within 0.3 eV can differ, since a flatter band nearby can outweigh that state.", "The rest of the states lies in shells that aren't named, such as most elements' outer s, or in no orbital, as between the atoms.", "These states are calculated without spin–orbit coupling, which would split Br 4p and Pb 6p.", "The remaining notes are on the crystal's structure and ground state.", "The gap in r²SCAN is typically 20 to 30% too narrow, by our tests.", "With spin–orbit coupling a gap in r²SCAN is usually too narrow, so it needn't be nearer the real one than the gap without."], "caution": "The crystal's structure or ground state is in some doubt; see the notes after the results.", "structure": {"cell": {"a": 11.478, "b": 11.56, "c": 6.543}, "sites": [["Pb", "4c", 0.0438, 0.2432, 0], ["Pb", "4c", 0.2363, 0.4719, 0.3361], ["B", "4c", 0.0052, 0.7502, 0.479], ["B", "4c", 0.1787, 0.7296, 0.7035], ["B", "4c", 0.2014, 0.819, 0.3519], ["B", "4c", 0.217, 0.2121, 0.5366], ["B", "4c", 0.2329, 0.0421, 0.3141], ["O", "4c", 0.0519, 0.7176, 0.6623], ["O", "4c", 0.0751, 0.7917, 0.3265], ["O", "4c", 0.1107, 0.2642, 0.4394], ["O", "4c", 0.186, 0.7617, 0.919], ["O", "4c", 0.2123, 0.0833, 0.5067], ["O", "4c", 0.2254, 0.9302, 0.2553], ["O", "4c", 0.226, 0.2307, 0.7537], ["O", "4c", 0.2287, 0.8205, 0.5728], ["O", "4c", 0.2375, 0.6192, 0.6613], ["Br", "2a", 0, 0, 0.8452], ["Br", "2b", 0, 0.5, 0.0955]], "relaxed_in": "r²SCAN", "starting_structure": "a measured one from the Crystallography Open Database"}, "values": {"filled_shells": {"Pb 6s": {"electrons_per_atom": 1.9, "centre_eV": -5.28, "lower_mark_eV": -7.5, "upper_mark_eV": -0.4}, "Pb 6p": {"electrons_per_atom": 0.9, "centre_eV": -2.77, "lower_mark_eV": -5.4, "upper_mark_eV": -1.3}, "B 2p": {"electrons_per_atom": 1.1, "centre_eV": -5.56, "lower_mark_eV": -8.0, "upper_mark_eV": -2.6}, "O 2p": {"electrons_per_atom": 4.9, "centre_eV": -3.4, "lower_mark_eV": -7.7, "upper_mark_eV": -0.8}, "Br 4p": {"electrons_per_atom": 5.4, "centre_eV": -1.63, "lower_mark_eV": -3.5, "upper_mark_eV": -0.4}}, "shares_within_0.3_eV_of_the_valence_band_top_percent": {"O 2p": 60, "Br 4p": 21, "Pb 6s": 16, "Pb 6p": 1, "B 2p": 1, "the rest": 2}, "shares_within_0.3_eV_of_the_conduction_band_bottom_percent": {"Pb 6p": 78, "O 2p": 5, "Br 4p": 3, "B 2p": 1, "Pb 6s": 1, "the rest": 11}, "shares_of_the_highest_filled_state_percent": {"O 2p": 39, "Br 4p": 34, "Pb 6s": 24, "Pb 6p": 1, "B 2p": 1, "the rest": 1}, "shares_of_the_lowest_empty_state_percent": {"Pb 6p": 78, "O 2p": 6, "Br 4p": 2, "B 2p": 1, "the rest": 14}}, "ground_state": {"method": "r²SCAN", "program": "our DFT code", "energy_above_hull_meV_per_atom": 0, "magnetic_order": "none"}, "notes_on_the_results": {"notes": ["The remaining notes are on the crystal's structure and ground state.", "The ground state's band edges weren't searched for again with spin–orbit coupling, so its gap with that may be too wide."]}, "run_times": {"this_property": ["Our DFT code, r²SCAN single point with density of states (68 atoms, 36 k-points, 225-point k-mesh for the density of states): 7.1 min on 16 vCPUs (Intel Xeon)."]}}